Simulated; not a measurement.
{"formula": "BaSrPt10", "space_group": "Pmmm", "property": "plasma frequency and Fermi velocity", "method": {"name": "r²SCAN", "program": "The DFT code and BoltzTraP2 26.3.1", "known_error": "In our tests on 28 metals, its plasma frequencies missed the measured ones by 13% in the median and were mostly too high, most of all in the magnets Fe and FeSn, at 1.7 and 2.6 times the measured."}, "notes": ["BoltzTraP2 interpolated the bands from 1080 irreducible k-points. The sums over the Fermi surface are at 300 K, without spin–orbit coupling. The plasma frequency is Drude's, unscreened. All electrons are taken to have one mean free path λ, which isn't calculated. Correlations that make electrons heavier are left out."], "structure": {"cell": {"a": 4.337, "b": 5.509, "c": 9.557}, "sites": [["Ba", "1a", 0, 0, 0], ["Sr", "1g", 0, 0.5, 0.5], ["Pt", "1d", 0.5, 0, 0.5], ["Pt", "1f", 0.5, 0.5, 0], ["Pt", "2q", 0, 0, 0.3368], ["Pt", "2r", 0, 0.5, 0.1705], ["Pt", "4v", 0.5, 0.2516, 0.2539]], "relaxed_in": "r²SCAN", "starting_structure": "a calculated one from the Alexandria database"}, "values": {"plasma_frequency_eV": 4.31, "rms_fermi_velocity_1e5_m_per_s": 5.13, "resistivity_times_mean_free_path_1e-16_ohm_m2": 14.6, "lowest_plasma_frequency_eV": 4.08, "highest_plasma_frequency_eV": 4.73, "resistivity_times_mean_free_path_along_best_axis_1e-16_ohm_m2": 11.4, "resistivity_times_mean_free_path_along_worst_axis_1e-16_ohm_m2": 17.1}, "ground_state": {"method": "r²SCAN", "program": "dft", "energy_above_hull_meV_per_atom": 1, "magnetic_order": "none"}, "notes_on_the_results": {"notes": ["The plasma frequency is 4.73 eV along a, 4.10 along c and 4.08 along b, with a root mean square of 4.31. On their own k-mesh, these sums have 0.51 states per eV and atom at the Fermi level.", "The resistivity times λ is 11.4 × 10⁻¹⁶ Ω m² along a, 16.9 along b and 17.1 along c, with a harmonic mean of 14.6."]}, "run_times": {"this_property": ["r²SCAN single point with band energies, 8 runs (12 atoms, 210 k-points): from 15 s (bands at 72 k-points) to 29 s (bands at 320 k-points) on 16 vCPUs (AMD EPYC), summing to 3.3 min.", "BoltzTraP2, band interpolation and Boltzmann transport, 4 runs (12 atoms, 8 bands): from 4 s (72 irreducible k-points) to 12 s (1,080 irreducible k-points) on 4 vCPUs (AMD EPYC), summing to 27 s.", "Together these used 54 vCPU-minutes."]}}